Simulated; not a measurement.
{"formula": "InSnF3", "space_group": "Cmc2_1", "property": "lattice thermal conductivity", "of": {"temperature_K": 300}, "method": {"name": "harmonic phonons by finite displacements in r²SCAN+rVV10", "program": "Our DFT code for the forces and phonopy 4.13 for the interpolation, with our own scripts for the force constants and sums", "known_error": "In our tests of r²SCAN, 11 of 136 crystals with a measured structure had an imaginary mode, and in 7 crystals whose lowest mode was at 20i to 73i cm⁻¹, VASP's lay within 9 cm⁻¹ of it."}, "notes": ["Wavevectors q are in the reciprocal axes of the conventional cell.", "The values leave out spin–orbit coupling.", "The remaining notes are on the crystal's structure and ground state.", "The gap of a halide in r²SCAN+rVV10 is typically 25 to 35% too narrow, by our tests."], "caution": "The crystal's structure or ground state is in some doubt; see the notes after the results.", "structure": {"cell": {"a": 3.629, "b": 15.592, "c": 6.467}, "sites": [["In", "4a", 0, 0.1536, 0], ["Sn", "4a", 0, 0.413, 0.0034], ["F", "4a", 0, -0.0005, 0.5759], ["F", "4a", 0, 0.1676, 0.6311], ["F", "4a", 0, 0.4224, 0.3292]], "relaxed_in": "r²SCAN+rVV10", "starting_structure": "a calculated one from the Alexandria database"}, "values": {"conductivity_W_per_m_K": null}, "ground_state": {"method": "r²SCAN+rVV10", "program": "our DFT code", "energy_above_hull_meV_per_atom": 116, "magnetic_order": "none"}, "notes_on_the_results": {"notes": ["No conductivity was calculated, since the Boltzmann equation needs every phonon to be real.", "There are imaginary modes at 6 of the 6 wavevectors that were calculated. The lowest calculated mode is 81i cm⁻¹ at q = (1/2, 1/2, 0). It has 69% of its kinetic energy on F and 24% on Sn. F moves furthest. So the crystal would distort at 0 K, unless zero-point motion prevents it. Heat can make such a structure stable, which harmonic phonons can't show.", "The remaining notes are on the crystal's structure and ground state.", "The crystal's relaxation moved far from the starting structure."]}, "run_times": {"this_property": ["Our DFT code, r²SCAN+rVV10 single point, 81 runs: from 6 s (10 atoms, 128 k-points) to 42 s (20 atoms, 64 k-points) on 16 vCPUs, summing to 20 min.", "Our DFT code, r²SCAN DFPT permittivity and Born charges with their ground state (10 atoms, 120 k-points, further k-points of its own for the field's response): 17 s on 16 vCPUs (AMD EPYC).", "phonopy, phonon spectrum and thermal properties from given force constants (10 atoms): 3 s on 4 vCPUs (Intel Xeon).", "phonopy, phonon density of states from given force constants (10 atoms): 2 s on 4 vCPUs (AMD EPYC).", "Together these used 5.4 vCPU-hours."]}}